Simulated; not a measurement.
{"formula": "La2Mn2Ni15", "space_group": "R-3m", "property": "magnetic ground state among collinear orders", "method": {"name": "r²SCAN", "program": "dft", "known_error": "On metals of V to Ni other than oxides and halides in our tests, it told rightly whether a magnet has a net moment or is an antiferromagnet in 82 of 96, made strong magnets' net moments 14% too large on average, and gave moments to 13 of 22 that have no magnetic order. Its competing phases and elements may have used any of our builds. Put on one zero, their energies agreed within 0.13 meV per atom in nine of ten, but about one magnetic run in fifty ended in another state."}, "notes": ["The moments are spins alone, and a site's is that within a sphere whose radius is about 0.4 of its atom's shortest bond.", "A label such as Ni1 counts that element's sites, in the structure's order.", "Moments that are too large can reverse the polarisation's sign, as they do in iron.", "In our tests r²SCAN made most magnetic metals' net moments too large, a few by over half. A weak moment can be several times too large, and even a large one may not be real."], "caution": "Some of these results are doubtful; see the notes after them.", "structure": {"cell": {"a": 8.386, "c": 12.247}, "sites": [["La", "6c", 0, 0, 0.3483], ["Mn", "6c", 0, 0, 0.1022], ["Ni", "9d", 0.5, 0, 0.5], ["Ni", "18f", 0.2889, 0, 0], ["Ni", "18h", 0.164, 0.836, 0.1765]], "relaxed_in": "r²SCAN", "starting_structure": "a calculated one from the Alexandria database"}, "values": {"magnetic_order": "ferromagnetic", "kind_of_order_is_decided_in_this_method": true, "net_moment_μB_per_formula_unit": 14.8, "magnetisation_T": 0.69, "site_moments_μB": {"La": -0.1, "Mn": 3.68, "Ni1": 0.59, "Ni2": 0.61, "Ni3": 0.54}, "spin_polarisation_at_fermi_level_percent": -58, "list_of_orders": [{"order": "parallel spins", "energy_meV_per_magnetic_atom": 0}, {"order": "spins opposed in all of the Mn–Mn pairs at 2.50 Å and 1/3 at 5.09 Å", "energy_meV_per_magnetic_atom": 12.6}, {"order": "spins opposed in all of the Mn–Mn pairs at 2.50 Å and none at 5.09 Å", "energy_meV_per_magnetic_atom": 13.1}, {"order": "spins opposed in none of the Mn–Mn pairs at 2.50 Å and 1/3 at 5.09 Å", "energy_meV_per_magnetic_atom": 15.3}]}, "ground_state": {"method": "r²SCAN", "program": "dft", "energy_above_hull_meV_per_atom": 45}, "notes_on_the_results": {"notes": ["By their coarse meshes of k-points, the list's energies can be several meV off.", "The polarisation is averaged over about 0.1 eV, and is negative since it favours the minority spin.", "This is the lowest state found from ten collinear starts. The list's distances and energies, per Mn or Ni atom, are from rougher runs with fewer k-points, on the structure relaxed from parallel spins. With the two compared states relaxed and with the full k-points, the best other state lies 9.0 meV per Mn or Ni atom higher. The list leaves out further states, from +21 up."]}}